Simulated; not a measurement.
{"formula": "BaCaMnSe3", "space_group": "Cmcm", "property": "phonon spectrum", "method": {"name": "harmonic phonons by finite displacements in r²SCAN+rVV10", "program": "Our DFT code for the forces and phonopy 4.13 for the interpolation, with our own scripts for the force constants and sums", "known_error": "In our tests of r²SCAN, 11 of 136 crystals with a measured structure had an imaginary mode, and in 7 crystals whose lowest mode was at 20i to 73i cm⁻¹, VASP's lay within 9 cm⁻¹ of it."}, "notes": ["The force constants are from frozen waves at 8 distinct wavevectors, on a superlattice that is at least 8 Å across.", "Its magnetic state has less symmetry than its space group, as has any distortion that comes with it, which can split modes, and where it makes two kinds of one named point, the softer is listed.", "The LO–TO splitting is from Born charges and ε∞ found by perturbation theory in our DFT code with PBEsol+U, on the crystal as relaxed in PBEsol+U, with a U of 3.9 eV on Mn, so the longitudinal modes and the highest frequency are less sure than the rest.", "The optical frequencies at Γ are without the shift of the longitudinal modes.", "The zone's boundary is listed only where a wave doubles the cell.", "The dispersion's lines are in the reciprocal axes of the conventional cell, and run from Γ up to the wave that doubles the primitive cell. A point with * is interpolated, which is least sure for the lowest branches, and can make a real mode imaginary. At ζ = 0 the longitudinal modes have their shift for that direction. On a superlattice under 10 Å across, a low mode with * can be off by half or more, as one was in our test of HfVGe. The moments make some equivalent directions unlike. Each line is only one of those, and its indices don't say which.", "A negative frequency is an imaginary one.", "Wavevectors q are in the reciprocal axes of the conventional cell. After ≡ comes the shortest equivalent one.", "The remaining notes are on the crystal's structure and ground state.", "Without a U, the gap in r²SCAN+rVV10 of a compound with moments on an open d shell can be several times too narrow.", "r²SCAN+rVV10 can choose the wrong magnetic order, or give one to a crystal that really has none."], "caution": "Some of these results are doubtful; see the notes after them.", "values": {"has_imaginary_modes": true, "most_imaginary_frequency_cm-1": -17, "most_imaginary_at": "q = (1, 0, 0) ≡ (0, 1, 0)", "highest_frequency_cm-1": 265, "optical_frequencies_at_gamma_cm-1": [39, 49, 55, 56, 78, 88, 90, 92, 98, 104, 106, 108, 108, 110, 114, 115, 125, 141, 152, 154, 160, 176, 176, 177, 180, 199, 201, 223, 224, 225, 247, 250, 258], "highest_longitudinal_frequency_at_gamma_cm-1": 265, "frequencies_at_zone_boundary_cm-1": {"q = (1, 0, 0) ≡ (0, 1, 0)": [-17, 41, 45, 53, 65, 70, 71, 74, 76, 78, 81, 86, 95, 99, 106, 110, 112, 116, 118, 123, 153, 153, 156, 170, 177, 177, 178, 183, 199, 202, 224, 226, 234, 237, 259, 264], "q = (0, 0, 1/2)": [16, 16, 36, 36, 48, 48, 76, 76, 87, 87, 101, 101, 103, 103, 108, 108, 112, 112, 120, 120, 140, 140, 157, 157, 177, 177, 186, 186, 200, 200, 228, 228, 247, 247, 258, 258], "q = (1, 0, 1/2) ≡ (0, 1, 1/2)": [32, 32, 61, 61, 68, 68, 71, 71, 73, 73, 82, 82, 98, 98, 105, 105, 114, 114, 125, 125, 142, 142, 162, 162, 177, 177, 187, 187, 200, 200, 220, 220, 248, 248, 254, 254], "q = (1/2, 1/2, 0)": [42, 43, 67, 72, 75, 83, 85, 86, 86, 92, 99, 106, 107, 108, 115, 118, 122, 124, 124, 134, 142, 151, 164, 168, 170, 172, 176, 179, 195, 199, 217, 226, 232, 234, 246, 255], "q = (1/2, 1/2, 1/2)": [44, 44, 69, 69, 78, 78, 86, 86, 93, 93, 104, 104, 111, 111, 112, 112, 122, 122, 130, 130, 139, 139, 169, 169, 174, 174, 183, 183, 189, 189, 219, 219, 240, 240, 248, 248]}, "dispersion_cm-1": {"(ζ, 0, 0)": {"ζ = 0": [0, 0, 0, 39, 49, 55, 56, 78, 88, 90, 98, 98, 105, 106, 108, 108, 110, 114, 115, 125, 141, 152, 154, 160, 176, 177, 180, 195, 199, 223, 224, 225, 234, 247, 250, 258], "ζ = 1/2*": [43, 43, 70, 72, 76, 80, 82, 83, 86, 94, 102, 107, 108, 108, 115, 118, 119, 123, 128, 131, 143, 151, 164, 168, 170, 172, 176, 179, 195, 199, 217, 227, 231, 234, 246, 255], "ζ = 1": [-17, 41, 45, 53, 65, 70, 71, 74, 76, 78, 81, 86, 95, 99, 106, 110, 112, 116, 118, 123, 153, 153, 156, 170, 177, 177, 178, 183, 199, 202, 224, 226, 234, 237, 259, 264]}, "(0, ζ, 0)": {"ζ = 0": [0, 0, 0, 39, 49, 55, 56, 78, 88, 90, 92, 98, 104, 108, 108, 108, 114, 115, 125, 131, 141, 153, 154, 160, 176, 176, 177, 186, 199, 201, 223, 225, 237, 247, 250, 265], "ζ = 1/2*": [-7, 32, 39, 43, 46, 59, 60, 79, 82, 82, 93, 94, 95, 107, 108, 109, 115, 116, 118, 124, 148, 154, 154, 165, 177, 177, 177, 185, 199, 201, 224, 225, 235, 241, 256, 264], "ζ = 1": [-17, 41, 45, 53, 65, 70, 71, 74, 76, 78, 81, 86, 95, 99, 106, 110, 112, 116, 118, 123, 153, 153, 156, 170, 177, 177, 178, 183, 199, 202, 224, 226, 234, 237, 259, 264]}, "(0, 0, ζ)": {"ζ = 0": [0, 0, 0, 44, 49, 55, 56, 78, 88, 92, 98, 99, 104, 106, 108, 108, 110, 114, 115, 125, 141, 152, 154, 160, 176, 177, 180, 186, 199, 201, 224, 225, 247, 250, 257, 258], "ζ = 1/4*": [5, 18, 23, 40, 49, 50, 63, 81, 86, 90, 99, 100, 103, 107, 108, 108, 110, 114, 116, 124, 140, 145, 156, 159, 176, 177, 184, 187, 199, 201, 226, 226, 246, 249, 257, 258], "ζ = 1/2": [16, 16, 36, 36, 48, 48, 76, 76, 87, 87, 101, 101, 103, 103, 108, 108, 112, 112, 120, 120, 140, 140, 157, 157, 177, 177, 186, 186, 200, 200, 228, 228, 247, 247, 258, 258]}}, "density_of_states": {"bin_width_cm-1": 20, "percent_of_modes": [0, 3, 7, 10, 12, 16, 10, 6, 9, 9, 2, 7, 9, 0], "percent_imaginary": 0.1}, "mean_frequency_cm-1": null, "zero_point_energy_meV_per_atom": null, "vibrational_entropy_J_per_K_mol_atoms": null, "isochoric_heat_capacity_J_per_K_mol_atoms": null}, "structure": {"cell": {"a": 4.281, "b": 14.117, "c": 10.916}, "sites": [["Ba", "4c", 0, 0.2519, 0.25], ["Ca", "4a", 0, 0, 0], ["Mn", "4c", 0, 0.5313, 0.25], ["Se", "4c", 0, 0.9307, 0.25], ["Se", "8f", 0, 0.3635, 0.5675]], "relaxed_in": "r²SCAN+rVV10", "starting_structure": "a calculated one from the Open Quantum Materials Database"}, "ground_state": {"method": "r²SCAN+rVV10", "program": "our DFT code", "energy_above_hull_meV_per_atom": 24, "magnetic_order": "antiferromagnetic"}, "notes_on_the_results": {"notes": ["There are imaginary modes at 1 of the 8 wavevectors that were calculated. The lowest calculated mode is 17i cm⁻¹ at the zone-boundary point q = (1, 0, 0) ≡ (0, 1, 0). It has 44% of its kinetic energy on Se and 42% on Ba, and moves the atoms mostly along c. Ba moves furthest. So the crystal would probably distort at 0 K, unless zero-point motion prevents it. Heat can make such a structure stable, which harmonic phonons can't show.", "The sums over the modes don't count as values, since they need every mode to be real. With every imaginary mode taken as a real one of the same size, the sums over the zone give a mean frequency of 137 cm⁻¹, a zero-point energy of 25.4 meV per atom, and at 298 K an entropy of 39.0 and a heat capacity of 23.9 J/(K·mol of atoms).", "The forces are those of its calculated antiferromagnetic order at 0 K."]}, "run_times": {"this_property": ["Our DFT code, r²SCAN+rVV10 single point, 97 runs (spin-polarised): from 30 s (24 atoms, 48 k-points) to 2.4 min (48 atoms, 24 k-points) on 16 vCPUs, summing to 1.9 h.", "Our DFT code, PBEsol+U single point (24 atoms, 20 k-points, spin-polarised): 29 s on 4 vCPUs (AMD EPYC).", "Our DFT code, PBEsol+U single point (24 atoms, 60 k-points, spin-polarised): 22 s on 16 vCPUs (AMD EPYC).", "Our DFT code, PBEsol+U relaxation (24 atoms, 20 k-points, spin-polarised, 6 steps): 22 s on 16 vCPUs (AMD EPYC).", "Our DFT code, PBEsol+U single point with band energies, 3 runs (24 atoms, 60 k-points, spin-polarised): from 27 s (bands at 9 k-points) to 70 s (bands at 69 k-points) on 16 vCPUs (AMD EPYC), summing to 2.5 min.", "Our DFT code, PBEsol+U DFPT permittivity and Born charges with their ground state (24 atoms, 24 k-points, further k-points of its own for the field's response, spin-polarised): 1.9 min on 16 vCPUs (AMD EPYC).", "phonopy, phonon spectrum and thermal properties from given force constants (12 atoms): 3 s on 4 vCPUs (AMD EPYC).", "phonopy, phonon density of states from given force constants (12 atoms): 2 s on 4 vCPUs (AMD EPYC).", "phonopy, phonon dispersion from given force constants (12 atoms): 3 s on 4 vCPUs (AMD EPYC).", "Together these used 32 vCPU-hours."]}}